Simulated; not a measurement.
{"formula": "Sc4Co4Ga", "space_group": "C2/m", "property": "magnetic ground state among collinear orders", "method": {"name": "r²SCAN", "program": "dft", "known_error": "On metals of V to Ni other than oxides and halides in our tests, it told rightly whether a magnet has a net moment or is an antiferromagnet in 82 of 96, made strong magnets' net moments 14% too large on average, and gave moments to 13 of 22 that have no magnetic order. Its competing phases and elements may have used any of our builds. Put on one zero, their energies agreed within 0.13 meV per atom in nine of ten, but about one magnetic run in fifty ended in another state."}, "notes": ["The moments are spins alone, and a site's is that within a sphere whose radius is about 0.4 of its atom's shortest bond.", "A label such as Sc1 counts that element's sites, in the structure's order.", "r²SCAN puts the magnetic metals Cr, Fe and Co too low in energy beside many of their compounds, so one that has been made can seem unstable, most of all where that element is among its competing phases.", "Plain r²SCAN's moments in the antiferromagnetic metals that we tested were about right where the measured ones are large, but 1 to 2 μB too high where those are about 2 μB or less. Plain r²SCAN also gives moments, small or large, to many metals that have no magnetic order."], "caution": "Some of these results are doubtful; see the notes after them.", "values": {"magnetic_order": "antiferromagnetic", "kind_of_order_is_decided_in_this_method": true, "net_moment_μB_per_formula_unit": 0.0, "site_moments_μB": {"Sc1": [0.09, -0.09], "Co1": [1.19, -1.19], "Co2": [0.95, -0.95]}, "list_of_orders": [{"order": "the ground state's order (spins opposed in none of the Co1–Co1 pairs at 2.16 Å, all of the Co2–Co2 pairs at 2.76 Å, all of the Co1–Co1 pairs at 4.03 Å and half of the Co2–Co2 pairs at 4.29 Å)", "energy_meV_per_magnetic_atom": -20}, {"order": "spins opposed in none of the Co1–Co1 pairs at 2.16 Å, none of the Co2–Co2 pairs at 2.76 Å, all of the Co1–Co1 pairs at 4.03 Å and half of the Co2–Co2 pairs at 4.29 Å", "energy_meV_per_magnetic_atom": -13.8}, {"order": "spins opposed in none of the Co1–Co1 pairs at 2.16 Å, all of the Co2–Co2 pairs at 2.76 Å, none of the Co1–Co1 pairs at 4.03 Å and all of the Co2–Co2 pairs at 4.29 Å", "energy_meV_per_magnetic_atom": -12.0}, {"order": "parallel spins", "energy_meV_per_magnetic_atom": 0}, {"order": "spins opposed in all of the Co1–Co1 pairs at 2.16 Å, all of the Co2–Co2 pairs at 2.76 Å, all of the Co1–Co1 pairs at 4.03 Å and half of the Co2–Co2 pairs at 4.29 Å", "energy_meV_per_magnetic_atom": 27}]}, "structure": {"cell": {"a": 9.293, "b": 4.019, "c": 8.397, "beta": 110.35}, "sites": [["Sc", "4i", 0.1126, 0, 0.3834], ["Sc", "4i", 0.2485, 0, 0.8408], ["Co", "4i", 0.4059, 0, 0.3794], ["Co", "4i", 0.4597, 0, 0.1452], ["Ga", "2a", 0, 0, 0]], "relaxed_in": "r²SCAN", "starting_structure": "a guess, made by putting other elements into another crystal's structure, and relaxing or resizing it with learned potentials"}, "ground_state": {"method": "r²SCAN", "program": "dft", "energy_above_hull_meV_per_atom": 119}, "notes_on_the_results": {"notes": ["By their coarse meshes of k-points, the list's energies can be several meV off.", "Spins are parallel out to 2.19 Å, and opposed in all of the Co2–Co2 pairs at 2.79 Å and in none of the Co1–Co2 pairs at 3.74 Å. The spins form (1 1 −1) layers 1.1 to 1.3 Å apart, three up and three down.", "This is the lowest state found from 26 collinear starts. The list's distances and energies, per Co, are from rougher runs with fewer k-points, on the structure relaxed from parallel spins. With the two compared states relaxed and with the full k-points, this state lies 21 meV per Co below parallel spins. The list leaves out further states, from −11.2 up."]}}